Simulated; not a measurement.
{"formula": "YAgSe2", "space_group": "Cm", "property": "orbital make-up of the electronic states", "method": {"name": "r²SCAN, with Löwdin's projections of the states", "program": "our DFT code", "known_error": "In our tests on 61 crystals, our DFT code and VASP agreed within 0.05 eV on a centre and 1 point on a share nine times in ten, but another choice of orbitals often changes a share by 10 to 60% of itself, and typically moves a centre by 0.1 eV, or by 0.3 for an early metal's d and 0.7 for a metal's p."}, "notes": ["Our DFT code projects the states on free atoms' orbitals, made orthogonal by Löwdin's method, and our own script averages over energy, so counts and shares are approximate.", "A shell's centre is the mean energy of the middle 80% of its filled states, over all its element's atoms, and its marks are the means around their 10% and 90% points. Its count includes its share of the bonds, so a formally empty shell has one too.", "Energies are from the valence-band top, and states are counted down to −12 eV, or −17 for Y 4d and Se 4p. A shell may have gaps between its marks, so its centre is a mean and needn't be a level. Weight in a distant band can pull a mark far out, and the centre too.", "The shares of the highest filled and the lowest empty state are means over any states that are degenerate with them. Those within 0.3 eV can differ, since a flatter band nearby can outweigh that state.", "The rest of the states lies in shells that aren't named, such as most elements' outer s, or in no orbital, as between the atoms. At the lowest empty state it is so large that the named shells are a poor description. Most metals' empty p shells aren't projected on, so their neighbours' counts and shares take in part of that weight.", "The d shell of Y is wide enough to take in part of the neighbours' states, so its weight in the filled states can be too high.", "These states are calculated without spin–orbit coupling, which would split Se 4p.", "The remaining notes are on the crystal's structure and ground state.", "r²SCAN puts Cu's and Ag's filled d levels too high, so such a compound's gap is typically 0.6 to 1.1 eV too narrow, and can close."], "caution": "The crystal's structure or ground state is in some doubt; see the notes after the results.", "values": {"filled_shells": {"Ag 4d": {"electrons_per_atom": 9.9, "centre_eV": -3.86, "lower_mark_eV": -4.7, "upper_mark_eV": -2.3}, "Y 4d": {"electrons_per_atom": 1.8, "centre_eV": null, "lower_mark_eV": null, "upper_mark_eV": -1.9}, "Se 4p": {"electrons_per_atom": 4.8, "centre_eV": -3.05, "lower_mark_eV": -4.8, "upper_mark_eV": -1.3}}, "shares_within_0.3_eV_of_the_valence_band_top_percent": {"Se 4p": 72, "Ag 4d": 22, "Y 4d": 4, "the rest": 3}, "shares_within_0.3_eV_of_the_conduction_band_bottom_percent": {"Y 4d": 54, "Se 4p": 9, "Ag 4d": 1, "the rest": 35}, "shares_of_the_highest_filled_state_percent": {"Se 4p": 73, "Ag 4d": 23, "Y 4d": 3, "the rest": 2}, "shares_of_the_lowest_empty_state_percent": {"Y 4d": 8, "Se 4p": 4, "Ag 4d": 1, "the rest": 86}}, "structure": {"cell": {"a": 13.427, "b": 5.606, "c": 5.725, "beta": 114.36}, "sites": [["Ag", "2a", 0, 0, 0], ["Ag", "2a", 0.2253, 0, 0.8988], ["Y", "2a", 0.4512, 0, 0.5572], ["Y", "2a", 0.6977, 0, 0.2916], ["Se", "2a", 0.2153, 0, 0.3665], ["Se", "2a", 0.4627, 0, 0.0632], ["Se", "2a", 0.6837, 0, 0.7867], ["Se", "2a", 0.9305, 0, 0.4892]], "relaxed_in": "r²SCAN", "starting_structure": "a calculated one from the Materials Project"}, "ground_state": {"method": "r²SCAN", "program": "our DFT code", "energy_above_hull_meV_per_atom": 35, "magnetic_order": "none"}, "notes_on_the_results": {"notes": ["Part of Y 4d lies far down, among the s bands, which pull its lower mark down to −11.7 eV, and can pull its centre too, which comes out at −4.05 eV, so neither is given as a value.", "The remaining notes are on the crystal's structure and ground state.", "The crystal's relaxation moved far from the starting structure.", "The crystal's relaxation began in space group P1 with 8 atoms in the primitive cell, and ended within 0.03 Å of the higher symmetry of space group Cm.", "The crystal lies 35 meV per atom above another structure of this formula, one built by analogy with a form of YAgTe₂, in space group P-42_1m.", "Another structure of this formula, one from the Materials Project in space group P2_12_12_1, lies 25 meV per atom below the crystal."]}, "run_times": {"this_property": ["Our DFT code, r²SCAN single point with density of states (8 atoms, 100 k-points, 1,089-point k-mesh for the density of states): 55 s on 16 vCPUs (AMD EPYC)."]}}